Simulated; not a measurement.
{"formula": "PbVSbO6", "space_group": "P312", "property": "spin–orbit splittings at the band edges", "method": {"name": "r²SCAN with spin–orbit coupling", "program": "dft", "known_error": "In our tests on 11 semiconductors with no atom heavier than tellurium, r²SCAN's split-off energies were typically 5% under the measured ones (in Carrier and Wei, arXiv:cond-mat/0403409), while its gaps are usually too narrow, and its spin splittings have had only one test against measurement (Sakano et al., arXiv:1205.3005)."}, "notes": ["The bands, and so the gap, were made self-consistent with spin–orbit coupling, with no atom moved."], "structure": {"cell": {"a": 5.18, "c": 5.3}, "sites": [["Pb", "1a", 0, 0, 0], ["V", "1d", "1/3", "2/3", 0.5], ["Sb", "1f", "2/3", "1/3", 0.5], ["O", "6l", 0.0142, 0.3948, 0.7035]], "relaxed_in": "r²SCAN", "starting_structure": "a calculated one from the Alexandria database"}, "values": {"r²SCAN_gap_without_the_coupling_eV": 0.76, "r²SCAN_gap_with_the_coupling_eV": 0.74, "valence_top_at": "A", "conduction_bottom_at": "A", "valence_spin_splitting_meV": 0, "valence_spin_splitting_coefficient_α_eV_Å": "under 0.05", "conduction_spin_splitting_meV": 0, "conduction_spin_splitting_coefficient_α_eV_Å": "under 0.05"}, "ground_state": {"method": "r²SCAN", "program": "dft", "energy_above_hull_meV_per_atom": 75, "magnetic_order": "none"}, "notes_on_the_results": {"notes": ["Without the coupling, neither edge is a threefold level that lies clear of the other bands, so no split-off energy is given.", "Spins at the valence edge: the band's two branches lie within 1 meV of each other. Near A they have no splitting that is linear in k, or one with a coefficient under 0.05 eV Å. The fit gives about 0.026, which is too small to be resolved here.", "Spins at the conduction edge: the band's two branches lie within 1 meV of each other. Near A they have no splitting that is linear in k, or one with a coefficient under 0.05 eV Å. The fit gives about 0.027, which is too small to be resolved here.", "The remaining notes are on the crystal's structure and ground state.", "At its size, the gap in r²SCAN is typically 20 to 40% too narrow, by our tests, and can be under half the real one."]}, "run_times": {"this_property": ["r²SCAN+SOC single point with band energies (9 atoms, 150 k-points, with a search for the band edges over many further k-points): 21 s on 16 vCPUs (Intel Xeon)."]}}